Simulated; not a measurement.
{"formula": "ScZrPt6", "space_group": "P4/mmm", "property": "relaxed structure and formation energy", "method": {"name": "r²SCAN", "program": "our DFT code", "known_error": "On alloys and other crystals with few anions or none in our tests, it missed measured formation enthalpies by 0.05 eV per atom and volumes by 1.5% on average. Its competing phases and elements may have used any of our builds. Put on one zero, their energies agreed within 0.13 meV per atom in nine of ten, but about one magnetic run in fifty ended in another state."}, "notes": ["A learned potential took the relaxation's first steps, and DFT finished it. No distortion of lower symmetry was looked for, except any that an order of spins or orbitals brings, so the crystal may be unstable against one.", "The values with spin–orbit coupling rest on a further run, with no atom moved. All the others leave it out. In our tests on six compounds, our DFT code and VASP differed by 0.01 eV per atom on average in the coupling's effect on the formation energy.", "The hull is built from a list of measured and predicted phases of these elements, in the same method. Most of those were relaxed by a learned potential and then loosely by DFT, which in a few left the potential's cell as it was.", "In our tests the cohesive energies of 22 transition metals missed by 0.4 eV per atom on average, and a compound carries its elements' errors in proportion.", "The states at the Fermi level are averaged over about 0.1 eV.", "A label such as Pt1 counts that element's sites, in the structure's order.", "The formation energy is relative to hcp Sc (ferromagnetic in r²SCAN, unlike the real metal; the moments lower that metal by about 40 meV per Sc atom), ω-Zr (lower in r²SCAN than its usual form) and fcc Pt.", "Our list of phases has no other structure of this formula, so none was compared."], "structure": {"cell": {"a": 4.002, "c": 7.992}, "sites": [["Sc", "1a", 0, 0, 0], ["Zr", "1b", 0, 0, 0.5], ["Pt", "1c", 0.5, 0.5, 0], ["Pt", "1d", 0.5, 0.5, 0.5], ["Pt", "4i", 0, 0.5, 0.2497]], "relaxed_in": "r²SCAN", "before_relaxation": {"source": "a calculated one from the Alexandria database", "space_group": "P4/mmm", "cell": {"a": 4.032, "c": 8.057}, "sites": [["Sc", "1a", 0, 0, 0], ["Zr", "1b", 0, 0, 0.5], ["Pt", "1c", 0.5, 0.5, 0], ["Pt", "1d", 0.5, 0.5, 0.5], ["Pt", "4i", 0, 0.5, 0.2495]]}}, "values": {"formation_energy_eV_per_atom": -1.133, "energy_above_hull_meV_per_atom": 0, "cohesive_energy_eV_per_atom": 6.61, "band_gap_eV": 0.0, "states_at_fermi_level_per_eV_per_atom": 0.4, "unenhanced_sommerfeld_coefficient_mJ_per_K2_per_mol_of_atoms": 0.94, "density_g_per_cm3": 16.95, "volume_Å3_per_atom": 16.0, "magnetic_order": "none", "formation_energy_with_spin_orbit_eV_per_atom": -1.101, "band_gap_with_spin_orbit_eV": 0.0, "states_at_fermi_level_with_spin_orbit_per_eV_per_atom": 0.45, "dimensions_of_bonding": 3, "is_polar": false, "nearest_neighbours_Å": {"Pt–Pt": 2.83, "Sc–Pt": 2.83, "Zr–Pt": 2.83}, "neighbours": {"Sc": "12 Pt at 2.83 Å [cuboctahedron]", "Zr": "12 Pt at 2.83 Å [cuboctahedron]", "Pt1": "8 Pt at 2.83 Å and 4 Sc at 2.83 Å [cuboctahedron]", "Pt2": "8 Pt at 2.83 Å and 4 Zr at 2.83 Å [cuboctahedron]", "Pt3": "2 Sc at 2.83 Å, 8 Pt at 2.83 Å and 2 Zr at 2.83 Å [cuboctahedron]"}, "shortest_distances_of_other_pairs_Å": {"Sc–Zr": 4.0}, "lowest_mixture_of_other_formulas": [{"formula": "Sc2ZrPt9", "space_group": "P4/mmm", "share_of_atoms": 0.5, "formation_energy_eV_per_atom": -1.129, "structure_is_from": "Alexandria"}, {"formula": "ScZr2Pt9", "space_group": "P4/mmm", "share_of_atoms": 0.5, "formation_energy_eV_per_atom": -1.132, "structure_is_from": "Alexandria"}], "energy_above_that_mixture_meV_per_atom": -3}, "notes_on_the_results": {"notes": ["The relaxed crystal is itself among the listed phases, one from Alexandria.", "No lower state came from starting with parallel spins."]}, "run_times": {"relaxation_and_ground_state": ["The learned potential PET-MAD, first guess at the structure, which DFT may not use (8 atoms): 12 s on 4 vCPUs (AMD EPYC).", "Our DFT code, r²SCAN single point, 5 runs (8 atoms): from 7 s (64 k-points, spin-polarised) to 16 s (648 k-points) on 4 vCPUs (AMD EPYC), summing to 56 s.", "Our DFT code, r²SCAN relaxation (8 atoms, 294 k-points, 5 steps): 21 s on 4 vCPUs (AMD EPYC).", "Our DFT code, r²SCAN relaxation (8 atoms, 648 k-points, 4 steps): 9 s on 16 vCPUs (AMD EPYC).", "Our DFT code, r²SCAN single point with band energies (8 atoms, 384 k-points, bands at 160 k-points): 14 s on 4 vCPUs (AMD EPYC).", "Our DFT code, r²SCAN single point with density of states (8 atoms, 144 k-points, 1,152-point k-mesh for the density of states): 16 s on 4 vCPUs (AMD EPYC).", "Our DFT code, r²SCAN+SOC single point with density of states (8 atoms, 144 k-points, 1,152-point k-mesh for the density of states): 17 s on 16 vCPUs (AMD EPYC).", "Together these used 15 vCPU-minutes."]}}